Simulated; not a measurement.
{"material": "amorphous Sn₀.₉Ti₀.₁O₂ on Si", "family": "amorphous insulators on silicon, germanium and other cubic channels", "design": {"channel": "Si", "host": "Sn", "guest": "Ti", "share": 0.1, "nitrogen": 0}, "what": "one periodic stack of amorphous Sn₀.₉Ti₀.₁O₂ and Si(001), with two interfaces", "formula": "Sn36Ti4O96Si88", "method": "A stack is periodic, with two abrupt interfaces on Si(001), and has no native oxide, interlayer, hydrogen or fixed charge. The insulator has just enough extra anions to take the electrons of the faces' cut bonds. The insulator was melted and quenched between the faces by the learned potential PET-MAD, with every mass set to 25 u, under restraints that keep the channel whole, its back bonds free of anions, the anions apart and the film unpolarised. Then r²SCAN relaxed it for up to about eight steps at one k-point, with the channel's inner planes held, and lined up the two sides by the potentials at their atoms. The insulator's edges are medians over 6 cells of the glass alone, which PET-MAD quenched and r²SCAN relaxed. They are from PBE0 with 1/ε∞ of exact exchange, in one snapshot of PET-MAD's zero-point and 300 K vibrations. The channel's edges are HSE06's at r²SCAN's lattice, with the valence edge raised as spin–orbit coupling raises r²SCAN's. The code is our DFT code, but for the channel's lattice and spin–orbit shift and the glass's ε∞, which are VASP's.", "check_against_measurements": {"summary": "This method failed its check, against internal photoemission from one group on 12 channels and photoemission from seven groups on silicon. Between channels, a change in the insulator's conduction edge over the channel's valence edge was 0.68 eV off (root mean square), where 0.5 was allowed and predicting no change gives 0.70. A change of insulator was 0.69 eV off for electrons, against 0.64, and 0.87 for holes, against 0.92. Without silica, both were about twice as far off as predicting no change. Against internal photoemission, the conduction edges of insulators other than silica lay 0.5 eV too low on silicon, on average, and 0.5 eV too high on germanium. Barriers for holes were 0.7 eV too high on average, and Al₂O₃'s and HfO₂'s on silicon 0.9 to 2.3 eV too high. Nine of the alloy channels weren't compared, SiGe among them. The channel's gap, which the barrier for electrons subtracts, is unchecked, as are the density, the permittivity and the bonds.", "properties": {}}, "caveats": ["The potential feels no long-range field, and it sets where the ions near the interface end up, and so the interface's dipole. Melting eight pairs again in r²SCAN moved their mean barriers by up to 0.7 eV, and the standard errors leave that out.", "A stack has a gap if r²SCAN gives it over 0.3 eV at its one k-point. The others are averaged in, and the mean is unsound if they are the majority.", "By our own rule, a cell is partly crystallised if its cations' strongest Bragg peak is over half a perfect crystal's. Glassy ones have 0.15 to 0.4 of it, and some lie between.", "The hybrid's gaps of these glasses can miss those of real films by about 2 eV either way. Silica's is 9.9 eV against a measured 8.9 (Afanas'ev and Stesmans, 2000)."], "this_stack": {"electron_barrier_ev": null, "hole_barrier_ev": null, "r2scan_gap_at_one_k_point_ev": 0.012}, "mean_of_all_stacks": {"electron_barrier_ev": null, "hole_barrier_ev": null, "percent_with_a_gap": 30.0}, "partly_crystallised": false, "strongest_bragg_peak_of_the_cations": 0.249, "mean_atom_of_the_channel_faces": {"bonds_to_insulator_anions": 2.125, "bonds_to_insulator_cations": 0.0, "bonds_along_the_face": 0.0, "share_with_under_four_bonds": 0.0}, "largest_force_left_ev_angstrom": 0.153, "quench_ps": 15.3, "structure_from_learned_potential": {"lattice_angstrom": [[10.88, 0.0, 0.0], [0.0, 10.88, 0.0], [0.0, 0.0, 31.494]], "sites_fractional": [["Si", 0.0293, 0.0141, 0.4308], ["Si", 0.2281, 0.2299, 0.428], ["Si", 0.9758, 0.477, 0.4327], ["Si", 0.2706, 0.7771, 0.4347], ["Si", 0.4876, 0.9774, 0.4334], ["Si", 0.7603, 0.2774, 0.4313], ["Si", 0.5294, 0.5297, 0.4341], ["Si", 0.734, 0.7435, 0.4314], ["Si", 0.1194, 0.375, 0.3875], ["Si", 0.3815, 0.1247, 0.3898], ["Si", 0.1323, 0.8756, 0.3868], ["Si", 0.3752, 0.6275, 0.3917], ["Si", 0.6259, 0.3849, 0.3873], ["Si", 0.872, 0.1234, 0.3922], ["Si", 0.6222, 0.8743, 0.3864], ["Si", 0.8767, 0.6285, 0.3901], ["Si", 0.9956, 0.2463, 0.3458], ["Si", 0.2556, 0.0033, 0.3449], ["Si", 0.0021, 0.7503, 0.3462], ["Si", 0.2506, 0.5018, 0.3472], ["Si", 0.5018, 0.2529, 0.3464], ["Si", 0.7505, 0.0016, 0.3464], ["Si", 0.4969, 0.7478, 0.3452], ["Si", 0.7536, 0.5055, 0.3449], ["Si", 0.125, 0.125, 0.3023], ["Si", 0.375, 0.375, 0.3023], ["Si", 0.125, 0.625, 0.3023], ["Si", 0.375, 0.875, 0.3023], ["Si", 0.625, 0.125, 0.3023], ["Si", 0.875, 0.375, 0.3023], ["Si", 0.625, 0.625, 0.3023], ["Si", 0.875, 0.875, 0.3023], ["Si", 0.0, 0.0, 0.2591], ["Si", 0.25, 0.25, 0.2591], ["Si", 0.0, 0.5, 0.2591], ["Si", 0.25, 0.75, 0.2591], ["Si", 0.5, 0.0, 0.2591], ["Si", 0.75, 0.25, 0.2591], ["Si", 0.5, 0.5, 0.2591], ["Si", 0.75, 0.75, 0.2591], ["Si", 0.125, 0.375, 0.2159], ["Si", 0.375, 0.125, 0.2159], ["Si", 0.125, 0.875, 0.2159], ["Si", 0.375, 0.625, 0.2159], ["Si", 0.625, 0.375, 0.2159], ["Si", 0.875, 0.125, 0.2159], ["Si", 0.625, 0.875, 0.2159], ["Si", 0.875, 0.625, 0.2159], ["Si", 0.0, 0.25, 0.1727], ["Si", 0.25, 0.0, 0.1727], ["Si", 0.0, 0.75, 0.1727], ["Si", 0.25, 0.5, 0.1727], ["Si", 0.5, 0.25, 0.1727], ["Si", 0.75, 0.0, 0.1727], ["Si", 0.5, 0.75, 0.1727], ["Si", 0.75, 0.5, 0.1727], ["Si", 0.125, 0.125, 0.1295], ["Si", 0.375, 0.375, 0.1295], ["Si", 0.125, 0.625, 0.1295], ["Si", 0.375, 0.875, 0.1295], ["Si", 0.625, 0.125, 0.1295], ["Si", 0.875, 0.375, 0.1295], ["Si", 0.625, 0.625, 0.1295], ["Si", 0.875, 0.875, 0.1295], ["Si", 0.9949, 0.0027, 0.0861], ["Si", 0.2496, 0.252, 0.0849], ["Si", 0.9998, 0.4981, 0.085], ["Si", 0.2524, 0.7527, 0.0888], ["Si", 0.4981, 0.9975, 0.0851], ["Si", 0.7433, 0.2581, 0.0839], ["Si", 0.4944, 0.5022, 0.085], ["Si", 0.7488, 0.7536, 0.0844], ["Si", 0.1281, 0.3782, 0.0394], ["Si", 0.3653, 0.1161, 0.0424], ["Si", 0.1335, 0.8806, 0.0479], ["Si", 0.3745, 0.6383, 0.0433], ["Si", 0.6059, 0.3738, 0.0382], ["Si", 0.8561, 0.1175, 0.0444], ["Si", 0.6221, 0.8763, 0.039], ["Si", 0.8862, 0.6359, 0.0416], ["Si", 0.0573, 0.2507, 0.9826], ["Si", 0.2177, 0.0165, 0.9979], ["Si", 0.0335, 0.7477, 0.0039], ["Si", 0.2302, 0.5379, 0.0013], ["Si", 0.4954, 0.2218, 0.9975], ["Si", 0.7193, 0.0269, 0.9958], ["Si", 0.506, 0.7414, 0.9938], ["Si", 0.6861, 0.5121, 0.9877], ["O", 0.7348, 0.0386, 0.8496], ["O", 0.2495, 0.957, 0.629], ["O", 0.9928, 0.8419, 0.967], ["O", 0.3033, 0.4907, 0.9601], ["Sn", 0.1238, 0.5056, 0.7326], ["Sn", 0.8035, 0.6239, 0.8607], ["Sn", 0.8372, 0.3398, 0.9196], ["Sn", 0.7039, 0.4011, 0.5985], ["O", 0.27, 0.2003, 0.8783], ["O", 0.9706, 0.0248, 0.576], ["O", 0.0323, 0.9287, 0.6889], ["Sn", 0.5196, 0.6325, 0.8196], ["O", 0.5261, 0.034, 0.6918], ["O", 0.7354, 0.2596, 0.5549], ["O", 0.8904, 0.4654, 0.8751], ["O", 0.0167, 0.9364, 0.474], ["Sn", 0.78, 0.901, 0.8147], ["Sn", 0.0705, 0.9802, 0.6277], ["O", 0.5975, 0.276, 0.6333], ["O", 0.1245, 0.6375, 0.986], ["O", 0.3649, 0.516, 0.8204], ["O", 0.7135, 0.9408, 0.5439], ["O", 0.937, 0.6375, 0.8159], ["O", 0.4038, 0.7188, 0.866], ["O", 0.8579, 0.7236, 0.9079], ["Sn", 0.1331, 0.1232, 0.7667], ["O", 0.637, 0.5315, 0.8571], ["O", 0.5977, 0.6293, 0.9791], ["O", 0.094, 0.4415, 0.7902], ["O", 0.9634, 0.1332, 0.7349], ["Sn", 0.0041, 0.8364, 0.905], ["O", 0.2777, 0.2862, 0.4721], ["O", 0.8689, 0.2992, 0.6196], ["O", 0.5462, 0.4965, 0.7742], ["O", 0.4837, 0.0238, 0.8896], ["O", 0.6998, 0.9576, 0.7563], ["O", 0.0263, 0.7948, 0.6204], ["O", 0.1254, 0.1263, 0.4398], ["O", 0.4538, 0.9953, 0.7901], ["O", 0.9609, 0.7463, 0.5346], ["O", 0.8463, 0.098, 0.509], ["O", 0.3709, 0.1923, 0.6502], ["Sn", 0.1131, 0.6352, 0.5181], ["O", 0.7662, 0.3186, 0.701], ["O", 0.2879, 0.9573, 0.8508], ["O", 0.4908, 0.826, 0.6122], ["O", 0.497, 0.2749, 0.8303], ["Sn", 0.5418, 0.3842, 0.8862], ["O", 0.0269, 0.3038, 0.5325], ["O", 0.0407, 0.5238, 0.4759], ["O", 0.0977, 0.1103, 0.9937], ["O", 0.2264, 0.1338, 0.7111], ["O", 0.6072, 0.5584, 0.638], ["Sn", 0.6262, 0.1918, 0.689], ["O", 0.8905, 0.6011, 0.6528], ["O", 0.1175, 0.5837, 0.6726], ["O", 0.0589, 0.353, 0.7002], ["Sn", 0.9226, 0.2393, 0.6783], ["O", 0.8056, 0.3573, 0.7966], ["O", 0.5534, 0.2907, 0.7374], ["O", 0.1272, 0.2718, 0.9363], ["O", 0.0625, 0.1915, 0.8204], ["O", 0.9096, 0.8715, 0.7692], ["Sn", 0.2168, 0.2835, 0.6724], ["O", 0.4777, 0.4801, 0.4786], ["O", 0.3753, 0.6091, 0.5922], ["O", 0.7059, 0.4529, 0.9405], ["Sn", 0.9093, 0.2002, 0.5631], ["Sn", 0.8648, 0.9724, 0.7183], ["Sn", 0.8831, 0.9135, 0.5156], ["O", 0.8699, 0.3755, 0.4443], ["Sn", 0.6188, 0.8068, 0.5691], ["O", 0.6887, 0.7428, 0.8263], ["O", 0.2986, 0.2054, 0.7886], ["O", 0.071, 0.1687, 0.6442], ["Sn", 0.4464, 0.5442, 0.5369], ["O", 0.8293, 0.808, 0.6911], ["O", 0.52, 0.1084, 0.5584], ["Sn", 0.9654, 0.3613, 0.825], ["O", 0.7884, 0.8176, 0.4705], ["O", 0.4539, 0.8066, 0.9517], ["O", 0.3766, 0.8798, 0.4443], ["O", 0.2171, 0.735, 0.4807], ["O", 0.9439, 0.2461, 0.8795], ["O", 0.5527, 0.6889, 0.5286], ["O", 0.5683, 0.7544, 0.6914], ["O", 0.194, 0.7242, 0.8095], ["Sn", 0.2924, 0.3525, 0.919], ["Sn", 0.5359, 0.8875, 0.7367], ["O", 0.0549, 0.0164, 0.8996], ["O", 0.4226, 0.2596, 0.955], ["Sn", 0.4057, 0.3635, 0.7781], ["Sn", 0.2454, 0.6155, 0.8596], ["Sn", 0.7007, 0.419, 0.7511], ["O", 0.8206, 0.5543, 0.0034], ["O", 0.7585, 0.5766, 0.7296], ["Sn", 0.6546, 0.0685, 0.9044], ["O", 0.0933, 0.5896, 0.5804], ["Sn", 0.9088, 0.6584, 0.5912], ["Sn", 0.3401, 0.0193, 0.6779], ["O", 0.6083, 0.1264, 0.9797], ["O", 0.8069, 0.5205, 0.5679], ["Ti", 0.2272, 0.5747, 0.6256], ["O", 0.1797, 0.4613, 0.8812], ["O", 0.5591, 0.0161, 0.475], ["O", 0.2525, 0.4145, 0.6306], ["O", 0.7543, 0.7557, 0.607], ["Sn", 0.7247, 0.6611, 0.6751], ["O", 0.326, 0.6662, 0.6649], ["O", 0.5252, 0.4005, 0.5677], ["O", 0.3509, 0.8889, 0.7225], ["Sn", 0.6554, 0.1201, 0.5166], ["Sn", 0.0034, 0.736, 0.6817], ["Ti", 0.0244, 0.7642, 0.7964], ["O", 0.9529, 0.8619, 0.8434], ["Sn", 0.3438, 0.8721, 0.9064], ["Sn", 0.2005, 0.3306, 0.5259], ["O", 0.6677, 0.2395, 0.4681], ["Sn", 0.4501, 0.2397, 0.5924], ["O", 0.7619, 0.9887, 0.947], ["O", 0.2835, 0.2369, 0.5685], ["O", 0.2863, 0.4078, 0.7265], ["Ti", 0.4702, 0.6831, 0.6413], ["O", 0.1459, 0.9441, 0.7772], ["O", 0.9109, 0.2721, 0.9722], ["O", 0.6816, 0.2513, 0.8982], ["Sn", 0.3964, 0.115, 0.8377], ["O", 0.4588, 0.7569, 0.778], ["O", 0.1791, 0.7602, 0.8983], ["O", 0.7886, 0.0919, 0.6761], ["O", 0.6356, 0.6337, 0.442], ["O", 0.2593, 0.5065, 0.5244], ["O", 0.0516, 0.6805, 0.7411], ["Sn", 0.3093, 0.8707, 0.7916], ["O", 0.2628, 0.9736, 0.9515], ["Ti", 0.0964, 0.1603, 0.8825]]}, "structure_after_r2scan": {"lattice_angstrom": [[10.88, 0.0, 0.0], [0.0, 10.88, 0.0], [0.0, 0.0, 31.494]], "sites_fractional": [["Si", 0.0317, 0.0148, 0.4314], ["Si", 0.2286, 0.2276, 0.4278], ["Si", 0.9771, 0.4729, 0.4335], ["Si", 0.2727, 0.7765, 0.4351], ["Si", 0.4889, 0.9752, 0.4335], ["Si", 0.7617, 0.2765, 0.4316], ["Si", 0.5305, 0.529, 0.4338], ["Si", 0.7346, 0.7405, 0.4317], ["Si", 0.1203, 0.3734, 0.3877], ["Si", 0.383, 0.1233, 0.3902], ["Si", 0.1335, 0.8749, 0.3875], ["Si", 0.3755, 0.6265, 0.3922], ["Si", 0.6267, 0.3839, 0.3876], ["Si", 0.8728, 0.122, 0.3929], ["Si", 0.6239, 0.8732, 0.3869], ["Si", 0.8791, 0.6268, 0.3911], ["Si", 0.9952, 0.2456, 0.3461], ["Si", 0.256, 0.0026, 0.3453], ["Si", 0.0025, 0.7501, 0.3465], ["Si", 0.2505, 0.5015, 0.3472], ["Si", 0.502, 0.2526, 0.3464], ["Si", 0.751, 0.0013, 0.3465], ["Si", 0.4972, 0.7477, 0.3456], ["Si", 0.7541, 0.5055, 0.3454], ["Si", 0.125, 0.125, 0.3023], ["Si", 0.375, 0.375, 0.3023], ["Si", 0.125, 0.625, 0.3023], ["Si", 0.375, 0.875, 0.3023], ["Si", 0.625, 0.125, 0.3023], ["Si", 0.875, 0.375, 0.3023], ["Si", 0.625, 0.625, 0.3023], ["Si", 0.875, 0.875, 0.3023], ["Si", 0.0, 0.0, 0.2591], ["Si", 0.25, 0.25, 0.2591], ["Si", 0.0, 0.5, 0.2591], ["Si", 0.25, 0.75, 0.2591], ["Si", 0.5, 0.0, 0.2591], ["Si", 0.75, 0.25, 0.2591], ["Si", 0.5, 0.5, 0.2591], ["Si", 0.75, 0.75, 0.2591], ["Si", 0.125, 0.375, 0.2159], ["Si", 0.375, 0.125, 0.2159], ["Si", 0.125, 0.875, 0.2159], ["Si", 0.375, 0.625, 0.2159], ["Si", 0.625, 0.375, 0.2159], ["Si", 0.875, 0.125, 0.2159], ["Si", 0.625, 0.875, 0.2159], ["Si", 0.875, 0.625, 0.2159], ["Si", 0.0, 0.25, 0.1727], ["Si", 0.25, 0.0, 0.1727], ["Si", 0.0, 0.75, 0.1727], ["Si", 0.25, 0.5, 0.1727], ["Si", 0.5, 0.25, 0.1727], ["Si", 0.75, 0.0, 0.1727], ["Si", 0.5, 0.75, 0.1727], ["Si", 0.75, 0.5, 0.1727], ["Si", 0.125, 0.125, 0.1295], ["Si", 0.375, 0.375, 0.1295], ["Si", 0.125, 0.625, 0.1295], ["Si", 0.375, 0.875, 0.1295], ["Si", 0.625, 0.125, 0.1295], ["Si", 0.875, 0.375, 0.1295], ["Si", 0.625, 0.625, 0.1295], ["Si", 0.875, 0.875, 0.1295], ["Si", 0.9984, 0.0005, 0.0865], ["Si", 0.2506, 0.2501, 0.0854], ["Si", 0.9999, 0.4974, 0.0855], ["Si", 0.2541, 0.7507, 0.0892], ["Si", 0.4989, 0.9965, 0.0854], ["Si", 0.7447, 0.2567, 0.0845], ["Si", 0.4956, 0.5014, 0.0856], ["Si", 0.7501, 0.7505, 0.0845], ["Si", 0.1278, 0.375, 0.0407], ["Si", 0.3667, 0.1154, 0.0428], ["Si", 0.134, 0.8762, 0.0483], ["Si", 0.3746, 0.6347, 0.0438], ["Si", 0.6066, 0.3713, 0.0398], ["Si", 0.8605, 0.1168, 0.0452], ["Si", 0.622, 0.8725, 0.0401], ["Si", 0.8854, 0.6312, 0.042], ["Si", 0.0596, 0.2448, 0.9852], ["Si", 0.2221, 0.0109, 0.9996], ["Si", 0.0344, 0.7412, 0.0051], ["Si", 0.2311, 0.5319, 0.0028], ["Si", 0.4981, 0.2215, 0.9991], ["Si", 0.7195, 0.0243, 0.9984], ["Si", 0.508, 0.7366, 0.9959], ["Si", 0.687, 0.506, 0.9893], ["O", 0.7397, 0.0248, 0.8516], ["O", 0.2513, 0.9454, 0.629], ["O", 0.9967, 0.8353, 0.9675], ["O", 0.3071, 0.4837, 0.962], ["Sn", 0.1282, 0.4972, 0.7324], ["Sn", 0.808, 0.6139, 0.8614], ["Sn", 0.8401, 0.3317, 0.9215], ["Sn", 0.7071, 0.395, 0.598], ["O", 0.2727, 0.1937, 0.8804], ["O", 0.9729, 0.0209, 0.5757], ["O", 0.0382, 0.9222, 0.689], ["Sn", 0.5251, 0.6259, 0.8209], ["O", 0.5299, 0.0265, 0.6921], ["O", 0.7375, 0.2551, 0.5546], ["O", 0.8907, 0.4536, 0.8753], ["O", 0.0183, 0.9327, 0.4739], ["Sn", 0.786, 0.8923, 0.8148], ["Sn", 0.0736, 0.9743, 0.6269], ["O", 0.6, 0.2719, 0.6334], ["O", 0.1252, 0.6307, 0.9873], ["O", 0.369, 0.5115, 0.8206], ["O", 0.7183, 0.9385, 0.5454], ["O", 0.9435, 0.6279, 0.8173], ["O", 0.4106, 0.7114, 0.8681], ["O", 0.868, 0.7082, 0.9091], ["Sn", 0.1383, 0.1173, 0.7667], ["O", 0.6383, 0.5255, 0.8606], ["O", 0.6006, 0.6247, 0.9815], ["O", 0.0912, 0.4276, 0.7893], ["O", 0.9688, 0.1269, 0.7352], ["Sn", 0.0102, 0.8262, 0.9058], ["O", 0.2839, 0.2863, 0.4711], ["O", 0.8722, 0.2908, 0.6191], ["O", 0.5553, 0.4892, 0.7767], ["O", 0.4873, 0.0191, 0.8915], ["O", 0.705, 0.9483, 0.7571], ["O", 0.0265, 0.7909, 0.6205], ["O", 0.1256, 0.1274, 0.4432], ["O", 0.4569, 0.9918, 0.791], ["O", 0.9644, 0.7429, 0.5349], ["O", 0.848, 0.0936, 0.5086], ["O", 0.3734, 0.1833, 0.6486], ["Sn", 0.1166, 0.632, 0.5177], ["O", 0.7716, 0.3119, 0.701], ["O", 0.2944, 0.9496, 0.8521], ["O", 0.4959, 0.8221, 0.6146], ["O", 0.5, 0.2689, 0.8327], ["Sn", 0.5465, 0.3761, 0.8887], ["O", 0.0316, 0.3007, 0.5347], ["O", 0.0444, 0.5162, 0.4772], ["O", 0.1017, 0.1046, 0.9957], ["O", 0.236, 0.1269, 0.7118], ["O", 0.6129, 0.5497, 0.6392], ["Sn", 0.6307, 0.1851, 0.6885], ["O", 0.8967, 0.596, 0.6529], ["O", 0.1241, 0.5821, 0.6724], ["O", 0.0627, 0.3479, 0.699], ["Sn", 0.9272, 0.2327, 0.6777], ["O", 0.8071, 0.3461, 0.797], ["O", 0.5576, 0.2841, 0.7377], ["O", 0.1297, 0.2663, 0.9387], ["O", 0.0649, 0.1807, 0.8214], ["O", 0.9179, 0.8666, 0.7701], ["Sn", 0.2223, 0.2759, 0.6725], ["O", 0.4805, 0.4773, 0.4786], ["O", 0.381, 0.6046, 0.5927], ["O", 0.7033, 0.4428, 0.9422], ["Sn", 0.911, 0.195, 0.562], ["Sn", 0.8714, 0.966, 0.7186], ["Sn", 0.8846, 0.9084, 0.5148], ["O", 0.8708, 0.373, 0.4463], ["Sn", 0.6211, 0.8064, 0.5701], ["O", 0.6953, 0.7342, 0.8277], ["O", 0.3016, 0.2003, 0.7905], ["O", 0.0773, 0.1608, 0.6449], ["Sn", 0.4498, 0.5402, 0.5363], ["O", 0.8353, 0.8002, 0.6926], ["O", 0.5266, 0.1029, 0.5594], ["Sn", 0.9663, 0.3473, 0.8254], ["O", 0.7859, 0.8114, 0.4725], ["O", 0.4585, 0.8011, 0.953], ["O", 0.3779, 0.879, 0.4456], ["O", 0.2226, 0.7319, 0.4817], ["O", 0.9471, 0.2353, 0.8816], ["O", 0.5555, 0.6857, 0.5307], ["O", 0.5742, 0.7447, 0.6926], ["O", 0.198, 0.7184, 0.8109], ["Sn", 0.2935, 0.3468, 0.9207], ["Sn", 0.5406, 0.8804, 0.7365], ["O", 0.0581, 0.008, 0.9014], ["O", 0.4305, 0.2578, 0.9548], ["Sn", 0.4115, 0.3563, 0.7783], ["Sn", 0.2526, 0.6098, 0.8603], ["Sn", 0.7056, 0.411, 0.7509], ["O", 0.8236, 0.5462, 0.0038], ["O", 0.7639, 0.5683, 0.7296], ["Sn", 0.6592, 0.0604, 0.9053], ["O", 0.098, 0.5878, 0.5804], ["Sn", 0.9132, 0.6534, 0.5909], ["Sn", 0.345, 0.0098, 0.6769], ["O", 0.612, 0.1266, 0.9833], ["O", 0.8129, 0.5138, 0.5688], ["Ti", 0.2331, 0.568, 0.6252], ["O", 0.187, 0.4565, 0.8827], ["O", 0.5603, 0.0111, 0.4759], ["O", 0.2573, 0.4089, 0.6307], ["O", 0.7566, 0.748, 0.6072], ["Sn", 0.7308, 0.6542, 0.6753], ["O", 0.3355, 0.6524, 0.6664], ["O", 0.5283, 0.3978, 0.5678], ["O", 0.3551, 0.8814, 0.7231], ["Sn", 0.6573, 0.1167, 0.5157], ["Sn", 0.009, 0.7307, 0.6815], ["Ti", 0.029, 0.754, 0.7967], ["O", 0.9579, 0.8525, 0.8444], ["Sn", 0.3489, 0.867, 0.9079], ["Sn", 0.2034, 0.3272, 0.5241], ["O", 0.6684, 0.239, 0.4687], ["Sn", 0.4533, 0.2356, 0.5916], ["O", 0.7621, 0.9846, 0.9496], ["O", 0.2879, 0.2361, 0.5673], ["O", 0.2911, 0.3986, 0.727], ["Ti", 0.4765, 0.6736, 0.6414], ["O", 0.1521, 0.9392, 0.7785], ["O", 0.9119, 0.2621, 0.9745], ["O", 0.6855, 0.2431, 0.8995], ["Sn", 0.3996, 0.1092, 0.8388], ["O", 0.4656, 0.753, 0.78], ["O", 0.1853, 0.7523, 0.8998], ["O", 0.7942, 0.0848, 0.6765], ["O", 0.6352, 0.6328, 0.4436], ["O", 0.2626, 0.5031, 0.5259], ["O", 0.0544, 0.6743, 0.7415], ["Sn", 0.3144, 0.8658, 0.7917], ["O", 0.2672, 0.9685, 0.953], ["Ti", 0.0993, 0.1511, 0.8836]]}, "definitions": "The barrier for holes is the channel's valence edge less the insulator's, and that for electrons is the insulator's conduction edge less the channel's. By our own rule, the glass's valence edge passes over one filled level for every 20 anions, which in oxides usually puts it 0.2 to 0.7 eV under the highest, and with nitrogen can put it further. Its conduction edge passes over up to as many empty levels that are spread over fewer than ten atoms.", "notes_on_the_results": {"why_null": "Most of this design's stacks have no gap, so charge can cross their interfaces and pin the line-up. The mean barriers are left null, as are those of each stack with no gap."}, "run_times": ["r²SCAN and HSE06 on the channel's crystal in our DFT code (8 atoms): 26 s on 16 vCPUs (Intel Xeon).", "melt, quench and vibrations of the glass with PET-MAD, 6 runs (111 atoms): 895 to 1,900 s each on 4 vCPUs (AMD EPYC, Intel Xeon).", "r²SCAN relaxation of the glass in our DFT code, 6 runs (111 atoms): 127 to 674 s each on 16 vCPUs (AMD EPYC, Intel Xeon).", "levels of the glass in our DFT code, once with HSE06 and twice with dielectric-dependent PBE0, 6 runs (111 atoms): 401 to 671 s each on 16 vCPUs (AMD EPYC, Intel Xeon).", "melt and quench of the insulator on the channel with PET-MAD, 10 runs (224 atoms): 416 to 1,428 s each on 16 vCPUs (AMD EPYC, Intel Xeon).", "r²SCAN relaxation of the stack in our DFT code, 10 runs (224 atoms): 136 to 316 s each on 16 vCPUs (AMD EPYC, Intel Xeon)."]}